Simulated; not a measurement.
{"formula": "Th2Se5", "space_group": "Pbcn", "property": "spin–orbit splittings at the band edges", "method": {"name": "r²SCAN with spin–orbit coupling", "program": "dft", "known_error": "In our tests on 11 semiconductors with no atom heavier than tellurium, r²SCAN's split-off energies were typically 5% under the measured ones (in Carrier and Wei, arXiv:cond-mat/0403409), while its gaps are usually too narrow, and its spin splittings have had only one test against measurement (Sakano et al., arXiv:1205.3005)."}, "notes": ["The bands, and so the gap, were made self-consistent with spin–orbit coupling, with no atom moved.", "The crystal has an inversion, which with time reversal keeps every level twofold, so no band's spins are split.", "The ground state's gap with the coupling is from another run, whose band edges were sought in another way.", "Coordinates of k are in the reciprocal axes of the conventional cell."], "values": {"r²SCAN_gap_without_the_coupling_eV": 1.04, "r²SCAN_gap_with_the_coupling_eV": 1.04, "valence_top_at": "zone-boundary point k = (0.5, 0.5, 0)", "conduction_bottom_at": "near k = (0.5, 0.08, 0)", "valence_spin_splitting_meV": 0, "valence_spin_splitting_coefficient_α_eV_Å": 0, "conduction_spin_splitting_meV": 0, "conduction_spin_splitting_coefficient_α_eV_Å": 0}, "structure": {"cell": {"a": 8.029, "b": 10.722, "c": 8.041}, "sites": [["Th", "8d", 0.262, 0.1471, -0.0129], ["Se", "4c", 0, 0.7496, 0.25], ["Se", "8d", 0.11, 0.1021, 0.3596], ["Se", "8d", 0.1325, 0.3927, 0.1162]], "relaxed_in": "r²SCAN", "starting_structure": "a measured one from the Crystallography Open Database"}, "ground_state": {"method": "r²SCAN", "program": "dft", "energy_above_hull_meV_per_atom": 0, "magnetic_order": "none"}, "notes_on_the_results": {"notes": ["Without the coupling, neither edge is a threefold level that lies clear of the other bands, so no split-off energy is given.", "The remaining notes are on the crystal's structure and ground state.", "At its size, the gap in r²SCAN is typically 20 to 40% too narrow, by our tests, and can be under half the real one."]}, "run_times": {"this_property": ["r²SCAN+SOC single point with band energies (28 atoms, 3×3×3 k-mesh, with a search for the band edges over many further k-points): 3.2 min on 16 vCPUs (AMD EPYC)."]}}